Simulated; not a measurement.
{"formula": "Ba4Ag2Ga", "space_group": "R-3m", "property": "magnetic moments under pressure", "method": {"name": "r²SCAN, from cells of slightly less and more volume with the shape and atoms relaxed, at 0 K", "program": "dft", "known_error": "In our tests of r²SCAN on three strongly magnetic metals, the net moment's fall with pressure was within 12% of the measured one in two of them, but three times too small in YFe₂, and in 29 crystals whose d ln m/d ln V was 1 or more, another meta-GGA found no magnetic order in half, and typically differed by a factor of two in the rest."}, "caution": "The crystal's structure or ground state is in some doubt; see the notes after the results.", "structure": {"cell": {"a": 5.793, "c": 28.12}, "sites": [["Ba", "6c", 0, 0, 0.1217], ["Ba", "6c", 0, 0, 0.3719], ["Ag", "6c", 0, 0, 0.2493], ["Ga", "3a", 0, 0, 0]], "relaxed_in": "r²SCAN", "starting_structure": "a calculated one from the Alexandria database"}, "values": {"log_moment_slope_with_log_volume": 0.78, "hydrostatic_bulk_modulus_GPa": 20.0}, "ground_state": {"method": "r²SCAN", "program": "dft", "energy_above_hull_meV_per_atom": 40, "magnetic_order": "ferromagnetic", "kind_of_order_is_decided_in_this_method": false}, "notes_on_the_results": {"notes": ["With 2% less and more volume (steps of 0.02 in ln V), and the shape and atoms relaxed, in the same magnetic order, the pressure changes by +0.42 and −0.38 GPa, which is a bulk modulus of 20.0 GPa. Each 1% of volume changes a by 0.32% and c by 0.36%.", "The integral of the spin density's size, which is 0.07 μB per atom, changes by −1.46% when squeezed and by +1.66% when stretched, so d ln m/d ln V is 0.78. The net moment changes by −0.005 and +0.006 μB per formula unit.", "The remaining notes are on the crystal's structure and ground state.", "DFT often gives a metal weak moments that the real one lacks, so this one's may not be real."]}, "run_times": {"this_property": ["r²SCAN relaxation in a fixed cell, 5 runs (7 atoms, 392 k-points, spin-polarised): from 24 s to 68 s (both of those: 3 steps) on 16 vCPUs (Intel Xeon), summing to 4.0 min."]}}